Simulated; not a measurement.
{"formula": "Rb2LiBrF6", "space_group": "Pmmn", "property": "relaxed structure and formation energy", "method": {"name": "r²SCAN", "program": "dft", "known_error": "On oxides and halides in our tests, it missed measured formation enthalpies by 0.07 eV per atom and volumes by 1% on average. Its competing phases and elements may have used any of our builds. Put on one zero, their energies agreed within 0.13 meV per atom in nine of ten, but about one magnetic run in fifty ended in another state."}, "notes": ["A learned potential took the relaxation's first steps, and DFT finished it. No distortion of lower symmetry was looked for, except any that an order of spins or orbitals brings, so the crystal may be unstable against one.", "The hull is built from a list of measured and predicted phases of these elements, in the same method. Most of those were relaxed by a learned potential and then loosely by DFT, which in a few left the potential's cell as it was.", "A label such as F1 counts that element's sites, in the structure's order.", "The formation energy is relative to bcc Rb, bcc Li, solid Br₂ and F₂ molecules.", "Our list of phases has no other structure of this formula, so none was compared.", "The gap of a halide in r²SCAN is typically 25 to 35% too narrow, by our tests."], "values": {"formation_energy_eV_per_atom": -2.195, "energy_above_hull_meV_per_atom": 56, "cohesive_energy_eV_per_atom": 3.16, "band_gap_eV": 3.55, "gap_is_direct": false, "least_direct_gap_eV": 3.64, "density_g_per_cm3": 3.74, "volume_Å3_per_atom": 16.5, "magnetic_order": "none", "dimensions_of_bonding": 3, "is_polar": false, "nearest_neighbours_Å": {"Li–F": 1.82, "Br–F": 1.91, "Rb–F": 2.77}, "neighbours": {"Rb": "8 F at 2.77 to 3.21 Å, 1 Li at 3.32 Å and 1 Br at 3.63 Å [2 more F at 3.62 Å]", "Li": "6 F (2 at 1.82, 2 at 2.18 and 2 at 2.40 Å, the nearest two 105° apart) [LiF₆ octahedron, uneven bonds, angles 70 to 105°]", "Br": "4 F at 1.91 Å and 2 Rb at 3.63 Å", "F1": "1 Br at 1.91 Å, 1 Li at 2.18 Å and 2 Rb at 3.03 and 3.21 Å", "F2": "1 Li at 1.82 Å and 4 Rb (2 at 2.77 and 2 at 2.89 Å)", "F3": "1 Br at 1.91 Å, 1 Li at 2.40 Å and 2 Rb at 2.88 Å"}, "shortest_distances_of_other_pairs_Å": {"Rb–Rb": 3.7}, "lowest_mixture_of_other_formulas": [{"formula": "RbBrF4", "space_group": "I4/mcm", "share_of_atoms": 0.6, "formation_energy_eV_per_atom": -1.739, "structure_is_from": "OQMD"}, {"formula": "LiF", "space_group": "Fm-3m", "share_of_atoms": 0.2, "formation_energy_eV_per_atom": -3.171, "structure_is_from": "the Materials Project"}, {"formula": "RbF", "space_group": "Fm-3m", "share_of_atoms": 0.2, "formation_energy_eV_per_atom": -2.87, "structure_is_from": "the Materials Project"}], "energy_above_that_mixture_meV_per_atom": 56}, "structure": {"origin_choice": 2, "cell": {"a": 6.576, "b": 8.042, "c": 6.24}, "sites": [["Rb", "4e", 0.25, 0.0066, 0.1361], ["Li", "2a", 0.25, 0.25, 0.7069], ["Br", "2b", 0.25, 0.75, 0.6151], ["F", "4e", 0.25, 0.5124, 0.6218], ["F", "4f", 0.03, 0.25, 0.885], ["F", "4f", 0.0398, 0.25, 0.3917]], "relaxed_in": "r²SCAN", "before_relaxation": {"source": "a calculated one from the Alexandria database", "space_group": "Pmmn", "origin_choice": 2, "cell": {"a": 6.774, "b": 8.046, "c": 6.55}, "sites": [["Rb", "4e", 0.25, 0.0053, 0.1403], ["Li", "2a", 0.25, 0.25, 0.7193], ["Br", "2b", 0.25, 0.75, 0.6184], ["F", "4e", 0.25, 0.5096, 0.6224], ["F", "4f", 0.0307, 0.25, 0.8907], ["F", "4f", 0.0344, 0.25, 0.3877]]}}, "notes_on_the_results": {"notes": ["Through its 6 F, Li shares corners with 4 Br. Through its 4 F, Br shares corners with 4 Li. That count leaves out Rb.", "No moments survive from a start with parallel spins.", "The band gap is indirect, from Γ to the zone-boundary point k = (0.5, 0.5, 0). The least direct gap lies at the zone-boundary point k = (0.5, 0.5, 0). Here k is in the reciprocal axes of the conventional cell."]}, "run_times": {"relaxation_and_ground_state": ["The learned potential PET-MAD, first guess at the structure, which DFT may not use (20 atoms): 25 s on 4 vCPUs (AMD EPYC).", "r²SCAN single point, 2 runs (20 atoms): 20 s (36 k-points, spin-polarised) and 20 s (120 k-points) on 4 vCPUs (Intel Xeon).", "r²SCAN relaxation (20 atoms, 36 k-points, 6 steps): 11 s on 16 vCPUs (Intel Xeon).", "r²SCAN single point with band energies (20 atoms, 36 k-points, bands at 56 k-points): 14 s on 16 vCPUs (Intel Xeon).", "r²SCAN single point with band energies (20 atoms, 36 k-points, bands at 18 k-points): 15 s on 4 vCPUs (Intel Xeon).", "Together these used 12 vCPU-minutes."]}}